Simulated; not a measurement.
{"formula": "In2Se2S", "space_group": "C2/m", "property": "quasiparticle band gap", "method": {"name": "G₀W₀ from r²SCAN, without phonons or spin–orbit coupling, but for the values that name the coupling", "program": "dft", "known_error": "In our tests on 16 semiconductors with heavy atoms, none an oxide, G₀W₀ from r²SCAN missed the measured band gap by 0.2 eV on average without spin–orbit coupling, and by 0.13 with it."}, "notes": ["For the gap with spin–orbit coupling, each band edge is moved as the coupling moves it in r²SCAN.", "The DFT code gives the quasiparticle levels, and our own scripts extrapolate them in plane waves and k-points and interpolate them onto a denser mesh of k-points.", "Coordinates of k are in the reciprocal axes of the conventional cell."], "caution": "The crystal's structure or ground state is in some doubt; see the notes after the results.", "structure": {"cell": {"a": 20.118, "b": 3.967, "c": 6.797, "beta": 88.14}, "sites": [["In", "4i", 0.1189, 0, 0.4444], ["In", "4i", 0.3357, 0, -0.0011], ["Se", "4i", 0.1009, 0, 0.8141], ["Se", "4i", 0.4396, 0, 0.7226], ["S", "4i", 0.2209, 0, 0.2099]], "relaxed_in": "r²SCAN+rVV10", "starting_structure": "a calculated one from the Alexandria database"}, "values": {"band_gap_eV": 2.19, "gap_type": "indirect", "valence_top_at": "near k = (0.61, 0.22, −0.14)", "conduction_bottom_at": "Γ", "least_direct_gap_eV": 2.35, "least_direct_gap_at": "Γ", "numerical_error_eV": 0.06, "quasiparticle_weight_at_valence_top": 0.75, "quasiparticle_weight_at_conduction_bottom": 0.79, "gap_between_the_same_states_in_r²SCAN_eV": 1.59, "gap_between_the_same_states_with_bare_exchange_eV": 7.2, "band_gap_with_spin_orbit_eV": 2.18, "valence_top_with_spin_orbit_at": "near k = (0.51, 0.19, −0.16)", "least_direct_gap_with_spin_orbit_eV": 2.27}, "ground_state": {"method": "r²SCAN+rVV10", "program": "dft", "energy_above_hull_meV_per_atom": 45, "band_gap_eV": 1.55, "magnetic_order": "none"}, "notes_on_the_results": {"notes": ["G₀W₀ starts from r²SCAN without rVV10, whose gap on this structure is 1.59 eV.", "On 25 k-points, with the screening and the empty bands cut off at 100 eV, G₀W₀'s gap is an unconverged 2.13 eV. Extrapolating the mesh, from 12 and 25 points, changes that by +0.02 eV. Extrapolating the basis, by runs with harder PAW files and cutoffs of up to 260 eV on a coarser mesh, and by a remainder that is fitted to higher cutoffs in small cells, changes it by +0.03 eV. An edge lies between the mesh's points, where the correction is interpolated. The numerical error is about ±0.06 eV, mostly from the basis.", "Spin–orbit coupling changes r²SCAN's gap by under 0.02 eV.", "The remaining notes are on the crystal's structure and ground state.", "The crystal's relaxation moved far from the starting structure."]}, "run_times": {"this_property": ["G₀W₀@r²SCAN quasiparticle energies with their ground state, 4 runs (10 atoms): from 16 s (4 k-points, 680 bands, 100 eV screening cutoff) to 62 s (4 k-points, 1,385 bands, 165 eV screening cutoff) on 4 vCPUs (AMD EPYC), summing to 2.4 min.", "G₀W₀@r²SCAN quasiparticle energies with their ground state, 2 runs (10 atoms): 15 s (25 k-points, 680 bands, 100 eV screening cutoff) and 51 s (4 k-points, 2,661 bands, 260 eV screening cutoff) on 16 vCPUs (AMD EPYC).", "r²SCAN+rVV10 single point with band energies, 2 runs (10 atoms, 36 k-points): 8 s (bands at 2 k-points) and 9 s (bands at 9 k-points) on 4 vCPUs (AMD EPYC).", "r²SCAN single point, 2 runs (10 atoms): 8 s (36 k-points) and 16 s (144 k-points) on 4 vCPUs (AMD EPYC).", "r²SCAN single point with band energies (10 atoms, 36 k-points, bands at 99 k-points): 9 s on 16 vCPUs (AMD EPYC).", "r²SCAN single point with band energies, 2 runs (10 atoms, 36 k-points): 8 s (bands at 15 k-points) and 17 s (bands at 59 k-points) on 4 vCPUs (AMD EPYC).", "r²SCAN+SOC single point with band energies (10 atoms, 36 k-points, with a search for the band edges over many further k-points): 16 s on 16 vCPUs (AMD EPYC).", "r²SCAN single point with band energies (10 atoms, 36 k-points, bands at 2 k-points): 8 s on 4 vCPUs (AMD EPYC).", "Together these used 39 vCPU-minutes."]}}